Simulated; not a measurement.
{"formula": "RbK2OI", "space_group": "P4/mmm", "property": "electric field gradients and quadrupole couplings", "method": {"name": "r²SCAN+rVV10", "program": "dft", "known_error": "In our tests on 74 crystals, 83 quadrupole couplings of various elements lay typically 10% from the measured ones, and within 25% four times in five, though small ones can be far off."}, "notes": ["The gradients are for atoms at rest. Vzz is the tensor's principal value of largest size. A coupling is the size of eQVzz/h, for the isotope's tabulated quadrupole moment Q (Stone, IAEA, INDC(NDS)-0833, 2021).", "Spin–orbit coupling is left out, which can move the gradients at and beside I. In our tests it moved some heavy elements' by next to nothing, and Bi's in Bi₂Se₃ by over half.", "The remaining notes are on the crystal's structure and ground state.", "The gap in r²SCAN+rVV10 is typically 20 to 30% too narrow, by our tests."], "structure": {"cell": {"a": 5.269, "c": 5.514}, "sites": [["Rb", "1a", 0, 0, 0], ["K", "2e", 0, 0.5, 0.5], ["O", "1b", 0, 0, 0.5], ["I", "1c", 0.5, 0.5, 0]], "relaxed_in": "r²SCAN+rVV10", "starting_structure": "a calculated one, made by putting other elements into a structure from the Materials Project or the Crystallography Open Database and relaxing it with the learned potential PET-OMat"}, "values": {"sites": {"Rb": {"Vzz_1e21_V_per_m2": -17.4, "asymmetry": 0.0, "isotope": "87Rb", "quadrupole_coupling_size_MHz": 56.3, "highest_NQR_line_MHz": 28.2}, "K": {"Vzz_1e21_V_per_m2": -8.99, "asymmetry": 0.02, "isotope": "39K", "quadrupole_coupling_size_MHz": 13.1, "highest_NQR_line_MHz": 6.56}, "O": {"Vzz_1e21_V_per_m2": -1.0, "asymmetry": 0.0, "isotope": "17O", "quadrupole_coupling_size_MHz": 0.619, "highest_NQR_line_MHz": 0.186}, "I": {"Vzz_1e21_V_per_m2": 3.27, "asymmetry": 0.0, "Vzz_axis": "along c", "isotope": "127I", "quadrupole_coupling_size_MHz": 54.4, "highest_NQR_line_MHz": 16.3}}}, "ground_state": {"method": "r²SCAN+rVV10", "program": "dft", "energy_above_hull_meV_per_atom": 16, "magnetic_order": "none"}, "notes_on_the_results": {"notes": ["By Löwdin's projections, I's p orbital along the axis of Vzz holds 1.89 electrons, and the two across it 1.90 each on average. These counts move charge from anions to cations, so they compare only between sites with like neighbours, and to about 0.03 electron. In our tests an imbalance of under 0.2 electron followed the gradient poorly."]}, "run_times": {"this_property": ["r²SCAN+rVV10 single point with electric field gradients (5 atoms, 250 k-points): 13 s on 4 vCPUs (Intel Xeon).", "r²SCAN+rVV10 single point (5 atoms, 250 k-points): 14 s on 4 vCPUs (Intel Xeon).", "Together these used 1.8 vCPU-minutes."]}}